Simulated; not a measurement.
{"formula": "Y2TiO5", "space_group": "Pnma", "property": "point defect", "of": {"defect": "Y vacancy", "site": ["Y", "4c", 0.1363, 0.25, 0.5563]}, "method": {"name": "HSE06 supercell at one k-point, with the atoms held where r²SCAN left them after a search in PBEsol, and corrected for its size", "program": "VASP 6.6.1, with our DFT code for the band gap and the permittivities, and pydefect 0.10.1 for the correction", "known_error": "This sort of defect wasn't checked systematically, but donors' levels deeper than 0.1 eV were 0.3 eV from measured ones on average, and anion vacancies' 0.5 eV; it binds localised holes less deeply than our study in r²SCAN, by up to 2 eV in the widest gaps."}, "notes": ["At a charge of −1 or above, the vacancy's holes can bond the anions around it in many ways. So further starting structures brought those anions together, or moved one towards the empty site. The most promising new structures, if any, were also relaxed in r²SCAN, and count where it finds them clearly lower. A still lower one isn't ruled out.", "Only the nearest neighbours are listed, so longer bonds may be left out.", "In such a compound of Ti, HSE06's gap may be too wide as well as too narrow, and the levels' depths err with it.", "The remaining notes are on the crystal's structure and ground state.", "In a wide-gap oxide of Ti, V, Nb, Ta, Mo or W, the gap in r²SCAN is typically 0 to 15% below the measured edge of absorption, by our tests."], "caution": "Some of these results are doubtful; see the notes after them.", "structure": {"cell": {"a": 10.34, "b": 3.687, "c": 11.242}, "sites": [["Y", "4c", 0.1158, 0.25, 0.2232], ["Y", "4c", 0.1363, 0.25, 0.5563], ["Ti", "4c", 0.1735, 0.25, 0.8809], ["O", "4c", 0.0063, 0.25, 0.846], ["O", "4c", 0.2248, 0.25, 0.0429], ["O", "4c", 0.256, 0.25, 0.7299], ["O", "4c", 0.2653, 0.25, 0.3836], ["O", "4c", 0.4944, 0.25, 0.1052]], "relaxed_in": "r²SCAN", "starting_structure": "a calculated one from the Materials Project"}, "values": {"host_band_gap_eV": 5.19, "stable_charges": null, "transition_levels": [{"charges": "+3/+1", "above_valence_band_eV": null, "below_conduction_band_eV": null}, {"charges": "+1/0", "above_valence_band_eV": null, "below_conduction_band_eV": null}, {"charges": "0/-2", "above_valence_band_eV": null, "below_conduction_band_eV": null}, {"charges": "-2/-3", "above_valence_band_eV": 1.76, "below_conduction_band_eV": 3.43}]}, "ground_state": {"method": "r²SCAN", "program": "our DFT code", "energy_above_hull_meV_per_atom": 0, "magnetic_order": "none"}, "notes_on_the_results": {"notes": ["Charges from +3 to −3 were calculated, in a supercell of 96 atoms whose images lie 10.3 Å apart. There, at one mean-value k-point, away from Γ, VASP relaxed 55 defect structures with PBEsol, and then, with r²SCAN, the best at each charge that the defect held. A relaxation stops, often at its first step in the second functional, once it is predicted to gain under 4 meV more in the first or 8 meV in the second, and that gain is counted. One that runs out of steps may have up to 50 meV left. The size correction (after Kumagai and Oba) uses a static permittivity of 12.9 to 17.0 by axis. Of two sites it is on the one that is lowest at a charge of −3, by 0.16 eV in PBEsol. Its other charges were started only there, and on another site its levels may differ.", "VASP then ran HSE06 on seven of the defect's structures and on the perfect cell, with the atoms held. Those are the states that were stable in r²SCAN or might become so, and the hybrid hasn't tested any other charge. The valence-band top is the perfect cell's highest level, moved by r²SCAN's step from its k-point to the true top, and the gap of 5.2 eV is HSE06's by our DFT code.", "As the Fermi level rises through the gap, the defect's charge seems to go from +3 to +1, then 0, then −2, then −3. (+3/+1) isn't settled, and came out 0.85 eV above the valence-band top and 4.34 eV below the conduction-band bottom. It takes more than one electron at once (negative U), and there the charge +2 lies 0.13 eV higher. (+1/0) isn't settled, and came out 1.40 eV above the valence-band top and 3.79 eV below the conduction-band bottom. (0/−2) isn't settled: at a charge of −1, a further hole may well be held like the one before it, but this method can't show by how much. Whatever that state's energy, the charges 0 and −2 cross 1.58 eV above the valence-band top and 3.61 eV below the conduction-band bottom. The charge of 0 may not be stable at all, since the state at a charge of −1 may lie lower. (−2/−3) lies 1.76 eV above the valence-band top and 3.43 eV below the conduction-band bottom.", "Counting from the valence-band top, the study from r²SCAN's energies, in the same gap, has (+3/+2) at 0.61 eV; (+2/+1) at 0.89 eV; (+1/−2) unsettled at 1.32 eV; (−2/−3) at 1.98 eV. That study's energy at a charge of −2 isn't plain r²SCAN's, whose self-interaction tends to spread a carrier. The trapped hole's energy is taken from its orbital, as calculated in the same structure without that carrier. Not all of that study's levels are settled.", "At a charge of −3, its 7 nearest O (at first 2.31 to 2.36 Å away) move by 0.2 to 0.4 Å outwards. At a charge of −2, with one unpaired electron and 85% of the atoms' spin on one O, its 7 nearest O (at first 2.31 to 2.36 Å away) move by 0.1 to 0.4 Å outwards. At a charge of 0, with one unpaired electron and 91% of the atoms' spin on two O, one O atom nearby moves 1.9 Å, and then has 1 O at 1.37 Å. At a charge of +1, one O atom nearby moves 2.1 Å, into the empty site, and then has 2 O at 1.48 Å. At a charge of +3, one O atom nearby moves 2.1 Å, into the empty site, and then has 2 O at 1.45 to 1.50 Å, and 5 atoms have between them formed 3 O–O bonds of 1.45 to 1.50 Å.", "At a charge of +1, HSE06 leaves a force of 1.3 eV/Å, net of any in the perfect cell, on an atom, so that state might gain up to some tenths of an eV by relaxing. With self-interaction taken out, the study in r²SCAN traps a hole 1.98 eV from the valence-band top, at a charge of −2. Methods can differ by half an eV or more on such a carrier, even on one structure."]}, "run_times": {"this_property": ["Our DFT code, r²SCAN single point (32 atoms, 24 k-points): 18 s on 4 vCPUs (AMD EPYC).", "Our DFT code, HSE06 single point with band energies (32 atoms, 12 k-points, bands at 3 k-points): 1.8 min on 16 vCPUs (AMD EPYC).", "Our DFT code, r²SCAN single point with band energies (32 atoms, 48 k-points, bands at 4 k-points): 40 s on 4 vCPUs (AMD EPYC).", "Our DFT code, r²SCAN DFPT Γ-point phonons, permittivity and Born charges with their ground state (32 atoms, 24 k-points, further k-points of its own for the field's response): 83 s on 16 vCPUs (AMD EPYC).", "pydefect, finite-size charge corrections, 75 runs: 2 to 4 s each on 4 vCPUs, summing to 3.3 min.", "Its runs, timed or not, include those on the perfect crystal, and the semilocal search for the defect's structures."]}}